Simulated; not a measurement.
{"formula": "Tm6UO12", "space_group": "R-3", "property": "electric field gradients and quadrupole couplings", "method": {"name": "r²SCAN", "program": "our DFT code", "known_error": "In our tests on 74 crystals, 83 quadrupole couplings of various elements lay typically 10% from the measured ones, and within 25% four times in five, though small ones can be far off."}, "notes": ["The gradients are for atoms at rest. Vzz is the tensor's principal value of largest size. A coupling is the size of eQVzz/h, for the isotope's tabulated quadrupole moment Q (Stone, IAEA, INDC(NDS)-0833, 2021). A site's number counts its element's sites in the structure's order. The gradients are calculated with harder PAW data than usual, which can change the gradients at elements other than U by about a tenth.", "Spin–orbit coupling is left out, which can move the gradients at and beside U. In our tests it moved some heavy elements' by next to nothing, and Bi's in Bi₂Se₃ by over half.", "Any hyperfine field from the 4f moments of Tm is left out.", "The remaining notes are on the crystal's structure and ground state.", "Tm is calculated as trivalent, with its 4f electrons held in the core, so their moment and levels are left out. Its PAW file is pslibrary's, regenerated with an added f projector that was set by agreement with VASP.", "Tm's empty 4f level may really lie below the conduction band, and narrow the gap.", "Where empty 5f levels set the gap, that in r²SCAN can be far narrower than a hybrid functional's, and we haven't tested it against measurement.", "With spin–orbit coupling a gap in r²SCAN is usually too narrow, so it needn't be nearer the real one than the gap without.", "The ground state's values with spin–orbit coupling are our DFT code's without it, plus the changes that VASP finds in r²SCAN, since our DFT code can't add it with our PAW files that hold 4f electrons in the core."], "caution": "The crystal's structure or ground state is in some doubt; see the notes after the results.", "structure": {"cell": {"a": 9.787, "c": 9.18}, "sites": [["Tm", "18f", 0.0356, 0.2499, 0.6403], ["U", "3a", 0, 0, 0], ["O", "18f", 0.029, 0.2187, 0.3964], ["O", "18f", 0.0331, 0.1976, 0.8851]], "relaxed_in": "r²SCAN", "starting_structure": "a calculated one from the Open Quantum Materials Database"}, "values": {"sites": {"Tm": {"Vzz_1e21_V_per_m2": null}, "U": {"Vzz_1e21_V_per_m2": 60.2, "asymmetry": 0.0, "Vzz_axis": "along c"}, "O1": {"Vzz_1e21_V_per_m2": 2.11, "asymmetry": 0.67, "isotope": "17O", "quadrupole_coupling_size_MHz": 1.31, "highest_NQR_line_MHz": 0.365}, "O2": {"Vzz_1e21_V_per_m2": -1.05, "asymmetry": 0.47, "isotope": "17O", "quadrupole_coupling_size_MHz": 0.651, "highest_NQR_line_MHz": 0.188}}}, "ground_state": {"method": "r²SCAN", "program": "our DFT code", "energy_above_hull_meV_per_atom": 0, "magnetic_order_without_4f_moments": "none"}, "notes_on_the_results": {"notes": ["In 10²¹ V/m², Vzz comes out as −23.0 (asymmetry 0.36) at Tm. That isn't given as a value, since the 4f electrons are frozen as a round shell, which leaves out their own gradient.", "The remaining notes are on the crystal's structure and ground state.", "The ground state's band edges weren't searched for again with spin–orbit coupling, so its gap with that may be too wide."]}, "run_times": {"this_property": ["Our DFT code, r²SCAN single point with electric field gradients (19 atoms, 160 k-points, 800 eV cutoff): 38 s on 4 vCPUs (AMD EPYC)."]}}